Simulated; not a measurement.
{"material": "amorphous SiO₂/largely crystalline HfO₂ with an oxide layer of 75% Po and 25% Ra", "family": "dipole layers between amorphous silica and largely crystalline hafnia", "design": {"dopant": "Ra", "codopant": "Po", "share": 75}, "added_cations_1e14_per_cm2": {"Po": 5.44, "Ra": 1.81}, "method": "Learned potentials made this structure. NEP89 quenched the two films, and PET-MAD relaxed them, and then, with every mass set to 25 u, melted the middle of the stack at 5000 K, held it at 3200 K for 4.5 ps, cooled it to 1400 K in 9 ps and then to 100 K, and relaxed it. r²SCAN at 500 eV (PAW, Γ point, dipole correction) then relaxed it for up to 12 steps, towards 0.12 eV/Å. Atoms tagged 0 stayed where the potentials put them, and those tagged 2 moved as one body. The undoped stacks' and crystalline oxides' values were calculated beforehand in the DFT code, with the same PAW files. A threshold shift is the vacuum step of a blank, which is the same stack with a layer of HfO₂, less this stack's.", "check_against_measurements": "This method missed its check: for six elements, differences between mean shifts were 0.32 V off, where 0.25 was allowed and predicting no change gives 0.44. That supports a large change's direction, and not its size. The other quantities are unchecked. No measured shift was compared for Po. No measured shift was compared for Ra.", "limits": "There is no silicon channel, gate metal or fixed charge, and the layer was put at the interface by hand. The potentials have no explicit long-range electrostatics. PET-MAD's energies favour large dipoles more than r²SCAN's do, so it probably exaggerates differences between layers. The slab's free faces can set its gap. The melt's height is fixed by an assumed volume for each oxide, which the added thickness mostly repeats.", "note": "This is one small glass. Its step scatters from glass to glass by 0.6 to 1.2 V, depending on the layer, so only the mean of many is a prediction. A state's shares are as the DFT code divides it among the atoms, and another division would give other shares.", "zero_of_the_shifts": "The blank only adds HfO₂ to HfO₂, which should shift nothing, yet its vacuum step lies 0.26 ± 0.05 V from that of the stack with no layer, for an unknown cause. So the zero of these shifts is unsure by about that much, and those from the blank were mostly more negative than the measured ones.", "threshold_shift_of_all_cells_V": {"mean": -1.266, "standard_error": 0.074, "cells": 126, "mean_from_the_stack_with_no_layer": -0.997}, "r2SCAN": {"vacuum_step_hafnia_less_silica_eV": 0.106, "slab_gap_eV": 1.894, "highest_filled_state_shares": {"Si": 0.0, "O": 0.95, "Hf": 0.04, "Po": 0.0, "Ra": 0.0}, "lowest_empty_state_shares": {"Si": 0.03, "O": 0.48, "Hf": 0.0, "Po": 0.48, "Ra": 0.01}, "threshold_shift_V": -2.023, "largest_force_left_eV_per_angstrom": 0.096, "dopants": {"Po": {"effective_coordination_number": 3.87, "oxygen_bond_angstrom": 2.094, "share_of_its_oxygens_on_Si": 0.43, "share_of_its_oxygens_on_Hf": 0.48}, "Ra": {"effective_coordination_number": 4.69, "oxygen_bond_angstrom": 2.74, "share_of_its_oxygens_on_Si": 0.33, "share_of_its_oxygens_on_Hf": 0.67}}, "Si_O_Si_bridges": 43, "oxygens_on_one_Si": 11, "O_O_bonds": 0}, "structure_from_the_learned_potentials": {"cell_angstrom": [10.5, 10.5, 29.0], "elements": "Si Si O O Si O Si O O O O O Si O O O Si O O O O Si O O Si O O O O O Si O O O O O O Si O O Si O O O Si O O O O O O Si O Si O O O Si O Si Si O Si Si Si Si Si O Si O Si O O O O Hf O Hf O O Hf O O Hf Hf Hf O Hf Hf O Hf O O O O O O O O Hf Hf O O O Hf Hf O Hf O O O O O Hf O O Hf Hf O O O Hf O O O O O Hf O O O Hf Hf O O O O Hf Hf Hf O O O O O O Po O Po O O O Po O O Po O O Po Ra O O O Po O Ra", "tags": "1110110010101001010011110011100110001110111001110010000001111010000001102221222211111211211112222121222122122211211222111121112111222122112121211111111111111111111111", "positions_angstrom": [[10.091, 4.1, 10.781], [1.3, 3.152, 16.308], [9.814, 7.464, 9.682], [8.092, 8.083, 7.468], [0.27, 3.064, 8.737], [0.266, 4.175, 12.262], [3.524, 4.917, 7.493], [3.116, 3.634, 6.548], [1.902, 8.375, 9.127], [4.098, 6.416, 5.001], [4.453, 3.486, 11.291], [0.769, 2.7, 5.572], [0.735, 8.051, 10.268], [2.774, 8.664, 5.971], [2.64, 6.227, 7.134], [7.757, 1.44, 9.328], [5.498, 5.743, 5.633], [0.455, 4.583, 9.432], [1.29, 6.825, 5.045], [4.812, 10.078, 5.565], [4.852, 8.395, 9.411], [4.548, 4.783, 10.296], [10.415, 3.972, 16.448], [3.599, 1.169, 11.006], [6.309, 0.128, 5.759], [5.06, 5.32, 7.14], [5.371, 8.32, 12.014], [4.128, 6.119, 11.03], [3.535, 4.536, 9.054], [6.863, 2.955, 7.202], [2.055, 2.389, 6.528], [5.25, 2.009, 9.14], [3.121, 9.405, 10.967], [10.346, 6.828, 7.386], [1.585, 2.335, 8.086], [8.13, 5.674, 8.48], [0.106, 9.384, 10.991], [7.518, 0.674, 10.74], [2.465, 9.422, 13.233], [6.619, 6.899, 5.577], [10.345, 0.11, 11.973], [10.136, 2.54, 10.165], [7.048, 7.057, 10.397], [3.594, 10.123, 8.0], [2.75, 7.057, 5.74], [8.625, 4.838, 10.906], [6.118, 4.7, 9.873], [7.037, 9.646, 10.469], [6.418, 1.572, 5.0], [9.166, 7.465, 5.145], [8.88, 0.761, 11.638], [3.431, 10.082, 6.394], [10.021, 4.987, 5.635], [7.791, 7.989, 5.86], [2.642, 0.963, 6.03], [6.151, 4.342, 5.026], [6.517, 0.387, 7.344], [2.824, 0.225, 12.149], [1.391, 7.188, 11.49], [3.374, 9.119, 9.302], [4.929, 2.002, 10.746], [9.66, 3.036, 7.555], [7.472, 5.549, 9.959], [9.029, 7.041, 8.307], [10.364, 6.546, 5.775], [6.956, 3.012, 5.569], [6.589, 1.735, 8.23], [8.534, 3.008, 5.173], [9.867, 3.431, 5.98], [5.388, 7.238, 16.579], [6.058, 8.344, 10.548], [7.341, 9.453, 5.307], [5.857, 7.45, 23.994], [8.249, 9.198, 21.987], [3.049, 0.449, 23.941], [5.428, 3.865, 18.603], [5.528, 2.199, 22.183], [9.666, 0.445, 22.472], [5.856, 0.45, 23.994], [2.999, 9.2, 21.984], [0.057, 0.481, 18.475], [2.695, 3.929, 16.328], [9.369, 3.969, 20.376], [2.794, 2.216, 19.858], [7.972, 5.747, 19.926], [7.0, 9.198, 23.571], [1.395, 7.312, 16.156], [7.95, 2.15, 19.866], [4.415, 7.449, 22.467], [7.741, 10.375, 15.26], [2.748, 9.309, 19.839], [6.61, 2.235, 18.212], [6.686, 9.083, 17.957], [5.528, 5.698, 22.182], [2.999, 2.2, 21.985], [0.607, 0.446, 23.997], [2.999, 5.702, 21.985], [4.146, 0.489, 20.318], [8.297, 3.95, 23.946], [6.53, 8.83, 15.894], [1.752, 5.696, 23.572], [5.856, 3.95, 23.996], [0.277, 9.198, 22.184], [6.861, 0.36, 19.911], [7.002, 5.698, 23.572], [1.752, 2.197, 23.572], [3.913, 5.799, 18.246], [7.001, 2.198, 23.572], [0.607, 3.947, 24.0], [3.047, 3.949, 23.94], [5.206, 0.208, 16.38], [1.334, 2.297, 17.745], [8.248, 2.2, 21.988], [5.391, 7.481, 18.675], [1.476, 9.406, 18.146], [3.048, 7.449, 23.943], [9.664, 7.447, 22.472], [4.416, 3.95, 22.468], [10.106, 10.165, 13.55], [9.125, 5.48, 18.293], [9.347, 2.211, 18.414], [2.658, 5.677, 19.888], [0.276, 5.697, 22.185], [10.461, 0.372, 16.306], [4.106, 7.361, 20.334], [9.321, 7.433, 20.343], [0.276, 2.197, 22.187], [5.383, 0.49, 18.48], [4.133, 4.016, 20.259], [3.586, 1.056, 13.464], [0.608, 7.447, 23.997], [1.753, 9.196, 23.571], [9.664, 3.946, 22.473], [1.579, 3.835, 20.031], [8.298, 7.449, 23.947], [8.298, 0.448, 23.945], [9.409, 0.448, 20.326], [8.119, 9.16, 19.826], [4.416, 0.45, 22.469], [10.486, 3.983, 18.661], [5.527, 9.2, 22.181], [1.59, 0.604, 19.897], [8.248, 5.701, 21.987], [6.837, 7.549, 20.079], [2.582, 5.194, 13.742], [6.859, 3.888, 20.107], [3.532, 10.28, 15.187], [9.342, 9.399, 18.287], [3.464, 7.553, 12.408], [7.95, 7.58, 15.28], [6.494, 5.681, 18.455], [1.255, 2.459, 14.776], [9.271, 1.048, 14.922], [4.113, 2.165, 18.368], [6.287, 1.466, 11.492], [3.753, 5.697, 16.145], [4.837, 8.902, 14.566], [4.183, 9.217, 18.474], [2.104, 3.408, 13.064], [10.406, 7.474, 14.031], [1.666, 7.524, 19.823], [5.283, 4.372, 16.465], [1.27, 0.929, 11.99], [0.47, 7.534, 17.995], [1.284, 5.565, 18.349], [7.807, 5.185, 16.135]]}, "structure_after_r2SCAN": {"cell_angstrom": [10.5, 10.5, 29.0], "elements": "Si Si O O Si O Si O O O O O Si O O O Si O O O O Si O O Si O O O O O Si O O O O O O Si O O Si O O O Si O O O O O O Si O Si O O O Si O Si Si O Si Si Si Si Si O Si O Si O O O O Hf O Hf O O Hf O O Hf Hf Hf O Hf Hf O Hf O O O O O O O O Hf Hf O O O Hf Hf O Hf O O O O O Hf O O Hf Hf O O O Hf O O O O O Hf O O O Hf Hf O O O O Hf Hf Hf O O O O O O Po O Po O O O Po O O Po O O Po Ra O O O Po O Ra", "tags": "1110110010101001010011110011100110001110111001110010000001111010000001102221222211111211211112222121222122122211211222111121112111222122112121211111111111111111111111", "positions_angstrom": [[10.025, 4.058, 10.745], [0.844, 3.005, 16.022], [9.794, 7.417, 9.681], [8.092, 8.083, 7.468], [0.266, 3.048, 8.733], [0.17, 4.116, 12.228], [3.524, 4.917, 7.493], [3.116, 3.634, 6.548], [1.899, 8.326, 9.038], [4.098, 6.416, 5.001], [4.486, 3.487, 11.273], [0.769, 2.7, 5.572], [0.734, 8.039, 10.187], [2.774, 8.664, 5.971], [2.64, 6.227, 7.134], [7.731, 1.441, 9.331], [5.498, 5.743, 5.633], [0.418, 4.564, 9.429], [1.29, 6.825, 5.045], [4.812, 10.078, 5.565], [4.808, 8.308, 9.359], [4.54, 4.79, 10.297], [9.914, 3.741, 16.104], [3.464, 1.276, 11.018], [6.309, 0.128, 5.759], [5.06, 5.32, 7.14], [5.277, 8.364, 11.965], [4.186, 6.107, 11.081], [3.511, 4.556, 9.056], [6.863, 2.955, 7.202], [2.055, 2.389, 6.528], [5.218, 1.982, 9.108], [3.106, 9.487, 10.841], [10.346, 6.828, 7.386], [1.585, 2.335, 8.086], [8.13, 5.674, 8.48], [0.096, 9.432, 10.758], [7.431, 0.624, 10.702], [2.21, 9.332, 13.017], [6.619, 6.899, 5.577], [10.261, 0.028, 11.862], [10.098, 2.504, 10.132], [7.016, 7.027, 10.432], [3.594, 10.123, 8.0], [2.75, 7.057, 5.74], [8.557, 4.782, 10.882], [6.09, 4.688, 9.799], [6.972, 9.603, 10.383], [6.418, 1.572, 5.0], [9.166, 7.465, 5.145], [8.793, 0.713, 11.58], [3.431, 10.082, 6.394], [10.021, 4.987, 5.635], [7.791, 7.989, 5.86], [2.642, 0.963, 6.03], [6.151, 4.342, 5.026], [6.517, 0.387, 7.344], [2.676, 0.201, 12.044], [1.368, 7.191, 11.401], [3.352, 9.08, 9.253], [4.853, 1.991, 10.713], [9.66, 3.036, 7.555], [7.43, 5.534, 9.932], [9.029, 7.041, 8.307], [10.364, 6.546, 5.775], [6.956, 3.012, 5.569], [6.589, 1.735, 8.23], [8.534, 3.008, 5.173], [9.867, 3.431, 5.98], [5.034, 7.081, 16.274], [5.991, 8.302, 10.519], [7.341, 9.453, 5.307], [5.337, 7.318, 23.657], [7.729, 9.067, 21.65], [2.529, 0.317, 23.604], [4.949, 3.714, 18.293], [5.008, 2.068, 21.846], [9.146, 0.314, 22.135], [5.336, 0.318, 23.657], [2.479, 9.069, 21.647], [-0.405, 0.335, 18.195], [2.175, 3.883, 15.9], [8.859, 3.839, 20.029], [2.288, 2.092, 19.526], [7.487, 5.603, 19.584], [6.48, 9.067, 23.234], [1.145, 7.209, 15.896], [7.473, 2.016, 19.538], [3.895, 7.318, 22.13], [7.33, 10.284, 14.933], [2.292, 9.163, 19.5], [6.145, 2.096, 17.883], [6.267, 8.954, 17.667], [5.008, 5.567, 21.845], [2.479, 2.069, 21.648], [0.087, 0.314, 23.66], [2.479, 5.571, 21.648], [3.659, 0.343, 19.965], [7.777, 3.819, 23.609], [6.2, 8.662, 15.634], [1.232, 5.565, 23.235], [5.336, 3.819, 23.659], [-0.243, 9.066, 21.847], [6.38, 0.226, 19.605], [6.482, 5.567, 23.235], [1.232, 2.066, 23.235], [3.424, 5.702, 17.951], [6.481, 2.067, 23.235], [0.087, 3.816, 23.663], [2.527, 3.818, 23.603], [4.8, 0.098, 16.059], [0.932, 2.196, 17.465], [7.728, 2.069, 21.651], [4.93, 7.345, 18.369], [1.032, 9.277, 17.815], [2.528, 7.318, 23.606], [9.144, 7.315, 22.135], [3.896, 3.819, 22.131], [9.943, 9.963, 13.376], [8.634, 5.338, 17.94], [8.893, 2.057, 18.093], [2.14, 5.537, 19.566], [-0.244, 5.566, 21.848], [10.084, 0.265, 16.05], [3.602, 7.27, 19.989], [8.836, 7.289, 19.98], [-0.244, 2.066, 21.85], [4.922, 0.367, 18.204], [3.616, 3.884, 19.908], [3.391, 0.901, 13.444], [0.088, 7.316, 23.66], [1.233, 9.064, 23.234], [9.144, 3.815, 22.136], [1.063, 3.703, 19.722], [7.778, 7.318, 23.61], [7.778, 0.316, 23.608], [8.913, 0.301, 19.99], [7.65, 9.012, 19.499], [3.896, 0.319, 22.132], [9.983, 3.859, 18.331], [5.007, 9.068, 21.844], [1.11, 0.462, 19.604], [7.728, 5.57, 21.65], [6.345, 7.42, 19.771], [2.416, 5.196, 13.528], [6.355, 3.731, 19.794], [3.119, 10.105, 15.072], [8.909, 9.234, 17.96], [3.397, 7.573, 12.429], [7.608, 7.466, 15.023], [5.995, 5.534, 18.162], [0.888, 2.293, 14.492], [8.927, 0.839, 14.628], [3.636, 2.018, 18.036], [6.187, 1.387, 11.453], [3.318, 5.612, 15.885], [4.339, 8.669, 14.361], [3.715, 9.086, 18.086], [1.96, 3.347, 13.025], [10.14, 7.23, 13.797], [1.164, 7.392, 19.473], [4.768, 4.204, 16.166], [1.134, 0.92, 11.913], [0.025, 7.415, 17.66], [0.796, 5.424, 18.001], [7.267, 4.984, 15.767]]}, "run_times": ["melt and quench of 2 cells with the learned potential PET-MAD, 64 runs (166 atoms): 2,063 to 6,003 s each on 4 vCPUs (AMD EPYC, Intel Xeon).", "r²SCAN relaxation, 128 runs (166 atoms): 557 to 3,109 s each on 16 vCPUs (AMD EPYC, Intel Xeon).", "HSE06 single point, 4 runs (166 atoms): 847 to 1,569 s each on 16 vCPUs (AMD EPYC, Intel Xeon)."]}